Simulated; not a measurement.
{"formula": "La3Ni2O6", "space_group": "I4/mmm", "property": "vacancy", "of": {"defect": "La vacancy", "charge": 0}, "method": {"name": "r²SCAN+U (U = 2.4 eV on Ni) supercell, relaxed in a fixed cell", "program": "dft"}, "notes": ["Those differ slightly, which adds to the error of any difference between the runs, and can by itself fail a check.", "An element's sites are numbered in the order in which the structure lists them.", "The remaining notes are on the crystal's structure and ground state.", "r²SCAN+U can choose the wrong magnetic order, or give one to a crystal that really has none."], "caution": "The crystal's structure or ground state is in some doubt; see the notes after the results.", "structure": {"cell": {"a": 3.961, "c": 19.421}, "sites": [["La", "2a", 0, 0, 0], ["La", "4e", 0, 0, 0.1838], ["Ni", "4e", 0, 0, 0.4169], ["O", "4d", 0, 0.5, 0.25], ["O", "8g", 0, 0.5, 0.0833]], "relaxed_in": "r²SCAN+U (U = 2.4 eV on Ni)", "starting_structure": "a measured one from the Crystallography Open Database"}, "values": {"formation_energy_with_its_atom_put_in_its_element_eV": null, "element_as": null, "change_of_net_moment_muB": null}, "ground_state": {"method": "r²SCAN+U", "program": "dft", "energy_above_hull_meV_per_atom": 121, "magnetic_order": "ferromagnetic", "kind_of_order_is_decided_in_this_method": false}, "notes_on_the_results": {"notes": ["Its energy isn't settled. The crystal itself has a lower form, into which the defect lets it relax. With the atom put back, the supercell of 99 atoms relaxes to 8 meV per atom under the crystal, or 0.77 eV in all. There Ni has moved furthest, by 0.21 Å, and to within 0.1 Å the space group is I4/mmm. In a metal, so small a gain may come from the sampling of k-points. It changes the moments of atoms over 5.2 Å away by up to 0.8 μB, so the supercell has left the crystal's magnetic state. In a supercell of 99 atoms that repeats every 11.9 Å, the calculation gave 7.97 eV for the vacancy on La1, against double hcp La (space group P6_3/mmc). The vacancy is set against the supercell relaxed without it, which lies 0.77 eV under the undistorted crystal. The cell's net moment changed by +5.73 μB. A lone vacancy's energy in this crystal may be very different, so nothing here counts as a value. A learned potential (PET-OMat) finds the crystal itself ready to distort, as DFT does, so DFT started from the undistorted crystal. Other minima weren't looked for, and one may be lower.", "The remaining notes are on the crystal's structure and ground state.", "Started from a learned potential's guess instead, DFT relaxes the crystal into another form, with space group I4/mmm and 14.07 Å³ per atom, which is 30 meV per atom lower, and which the energy above the hull doesn't count.", "The lowest calculated mixture of competing phases rests on the fitted energy of Ni, with which that metal's compounds are usually off by 0.1 eV for each of its atoms, and seldom by over 0.3. Alloys and other metal-rich compounds of Ni are left out in r²SCAN+U, and one of them might lower the mixture.", "The magnetic order is undecided, since the lowest states are too close to rank with confidence.", "The Ni ions lie on a symmetry axis and, by a rough count from the net moment, may have their d level partly filled, and no run started from a Jahn–Teller distortion that alternates from ion to ion. So r²SCAN+U could have missed a gap that needs such a distortion, or an order of the orbitals or charges.", "The crystal comes out as a metal with its U, which suits insulators: a U favours moments, and an order of charges or orbitals that would open a gap can be missed."]}, "run_times": {"this_property": ["The learned potential PET-OMat, relaxations of a supercell with a vacancy (98 atoms, 2 defect positions): 33 s on 16 vCPUs (Intel Xeon).", "r²SCAN+U relaxation in a fixed cell, 3 runs (16 k-points, spin-polarised): from 7.0 min (99 atoms, 17 steps) to 26 min (98 atoms, 14 steps) on 16 vCPUs (AMD EPYC), summing to 44 min.", "r²SCAN+U single point, 2 runs (spin-polarised): 17 s (11 atoms, 1,125 k-points) and 5.3 min (99 atoms, 5×5×5 k-mesh) on 16 vCPUs (AMD EPYC).", "r²SCAN+U single point (11 atoms, 144 k-points, spin-polarised): 13 s on 4 vCPUs (AMD EPYC).", "r²SCAN+U single point (98 atoms, 5×5×5 k-mesh, spin-polarised): 15 min on 32 vCPUs (AMD EPYC).", "Together these used 21 vCPU-hours.", "Its runs, timed or not, include those on the perfect crystal, but not any shared ones behind its element's energy."]}}